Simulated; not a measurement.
{"formula": "Mg3PtGa3Si2", "space_group": "P-62m", "property": "relaxed structure and formation energy", "method": {"name": "r²SCAN", "program": "dft", "known_error": "On alloys and other crystals with few anions or none in our tests, it missed measured formation enthalpies by 0.05 eV per atom and volumes by 1.5% on average. Its competing phases and elements may have used any of our builds. Put on one zero, their energies agreed within 0.13 meV per atom in nine of ten, but about one magnetic run in fifty ended in another state."}, "notes": ["A learned potential took the relaxation's first steps, and DFT finished it. No distortion of lower symmetry was looked for, except any that an order of spins or orbitals brings, so the crystal may be unstable against one.", "The values with spin–orbit coupling rest on a further run, with no atom moved. All the others leave it out.", "The hull is built from a list of measured and predicted phases of these elements, in the same method. Most of those were relaxed by a learned potential and then loosely by DFT, which in a few left the potential's cell as it was.", "In our tests the cohesive energies of 22 transition metals missed by 0.4 eV per atom on average, and a compound carries its elements' errors in proportion.", "The states at the Fermi level are averaged over about 0.1 eV.", "Our list of phases has no other structure of this formula, so none was compared."], "structure": {"cell": {"a": 6.686, "c": 3.972}, "sites": [["Mg", "3f", 0.403, 0, 0], ["Pt", "1a", 0, 0, 0], ["Ga", "3g", 0.7461, 0, 0.5], ["Si", "2d", "1/3", "2/3", 0.5]], "relaxed_in": "r²SCAN", "before_relaxation": {"source": "a calculated one from the Alexandria database", "space_group": "P-62m", "cell": {"a": 6.796, "c": 3.943}, "sites": [["Mg", "3f", 0.4005, 0, 0], ["Pt", "1a", 0, 0, 0], ["Ga", "3g", 0.743, 0, 0.5], ["Si", "2d", "1/3", "2/3", 0.5]]}}, "values": {"formation_energy_eV_per_atom": -0.341, "energy_above_hull_meV_per_atom": 23, "cohesive_energy_eV_per_atom": 3.53, "band_gap_eV": 0.0, "states_at_fermi_level_per_eV_per_atom": 0.17, "unenhanced_sommerfeld_coefficient_mJ_per_K2_per_mol_of_atoms": 0.4, "density_g_per_cm3": 5.76, "volume_Å3_per_atom": 17.09, "magnetic_order": "none", "formation_energy_with_spin_orbit_eV_per_atom": -0.338, "band_gap_with_spin_orbit_eV": 0.0, "states_at_fermi_level_with_spin_orbit_per_eV_per_atom": 0.17, "dimensions_of_bonding": 3, "is_polar": false, "nearest_neighbours_Å": {"Ga–Si": 2.54, "Pt–Ga": 2.61, "Mg–Pt": 2.69}, "neighbours": {"Mg": "1 Pt at 2.69 Å, 4 Si at 2.84 Å and 6 Ga (2 at 3.03 and 4 at 3.08 Å)", "Pt": "6 Ga at 2.61 Å and 3 Mg at 2.69 Å", "Ga": "2 Si at 2.54 Å, 2 Pt at 2.61 Å, 2 Ga at 2.94 Å and 6 Mg (2 at 3.03 and 4 at 3.08 Å)", "Si": "3 Ga at 2.54 Å and 6 Mg at 2.84 Å"}, "shortest_distances_of_other_pairs_Å": {"Mg–Mg": 3.53, "Si–Si": 3.86, "Pt–Pt": 3.97}, "lowest_mixture_of_other_formulas": [{"formula": "Mg2PtGa", "space_group": "P6_3/mmc", "share_of_atoms": 0.444, "formation_energy_eV_per_atom": -0.709, "structure_is_from": "OQMD"}, {"formula": "MgGa2", "space_group": "P6_3/mmc", "share_of_atoms": 0.333, "formation_energy_eV_per_atom": -0.149, "structure_is_from": "the Materials Project"}, {"formula": "Si", "share_of_atoms": 0.222}], "energy_above_that_mixture_meV_per_atom": 23}, "notes_on_the_results": {"notes": ["The formation energy is relative to hcp Mg, fcc Pt, α-Ga and diamond Si.", "No moments survive from a start with parallel spins."]}, "run_times": {"relaxation_and_ground_state": ["The learned potential PET-MAD, first guess at the structure, which DFT may not use (9 atoms): 12 s on 4 vCPUs (AMD EPYC).", "r²SCAN single point, 4 runs (9 atoms): from 8 s (243 k-points, light settings) to 19 s (832 k-points) on 4 vCPUs (AMD EPYC), summing to 51 s.", "r²SCAN relaxation (9 atoms, 324 k-points, 5 steps): 16 s on 4 vCPUs (AMD EPYC).", "r²SCAN relaxation (9 atoms, 832 k-points, 5 steps): 10 s on 16 vCPUs (AMD EPYC).", "r²SCAN single point with band energies (9 atoms, 360 k-points, bands at 144 k-points): 11 s on 16 vCPUs (AMD EPYC).", "r²SCAN single point with density of states (9 atoms, 200 k-points, 1,600-point k-mesh for the density of states): 13 s on 4 vCPUs (AMD EPYC).", "r²SCAN+SOC single point with density of states (9 atoms, 200 k-points, 1,600-point k-mesh for the density of states): 20 s on 16 vCPUs (AMD EPYC).", "Together these used 17 vCPU-minutes."]}}